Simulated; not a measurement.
{"formula": "Pd3Ag2As2", "space_group": "C2/m", "property": "Bader charges", "method": {"name": "r²SCAN, with Bader's analysis of the density", "program": "our DFT code", "known_error": "In our tests on over 100 crystals, our DFT code's and VASP's mean charges of an element differed by 0.01 e in the median, and by about 0.3 e at most, in perchlorates, where our DFT code's match a calculation with all the electrons."}, "notes": ["A Bader charge is not an oxidation state: in a salt it's usually smaller, and in an alloy it also counts how the atoms share the space.", "Our own script averages the atoms' charges, and gives any maximum of the density on a bond between two like atoms of a non-metal or metalloid to those atoms.", "Electrons between the atoms, as in an electride, count as an atom's unless the density has a maximum there."], "values": {"mean_charges_e": {"Pd": -0.12, "Ag": 0.16, "As": 0.02}, "mean_basin_volumes_Å3": {"Pd": 16.1, "Ag": 17.5, "As": 17.8}}, "structure": {"cell": {"a": 11.727, "b": 3.169, "c": 7.022, "beta": 114.47}, "sites": [["Pd", "2a", 0, 0, 0], ["Pd", "4i", 0.1349, 0, 0.4421], ["Ag", "4i", 0.4129, 0, 0.2643], ["As", "4i", 0.3165, 0, 0.7965]], "relaxed_in": "r²SCAN", "starting_structure": "a calculated one from the Alexandria database"}, "ground_state": {"method": "r²SCAN", "program": "our DFT code", "energy_above_hull_meV_per_atom": 66, "magnetic_order": "none"}, "run_times": {"this_property": ["Our DFT code, r²SCAN single point with Bader charges (7 atoms, 756 k-points): 13 s on 16 vCPUs (AMD EPYC)."]}}